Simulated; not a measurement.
{"formula": "AgMnInTe3", "space_group": "Cm", "property": "surface energy and band edges", "of": {"face": "(1 1 0)", "terminations": ["Ag, with Te at 0.73 Å and Mn at 1.44 Å beneath it as cut", "Te, with In at 0.73 Å, Te at 1.46 Å and Mn at 2.14 Å beneath it as cut"]}, "method": {"name": "r²SCAN+rVV10 on a slab", "program": "dft"}, "notes": ["The cut breaks 4.4 Ag–Te (2.76 to 2.79 Å), 2.2 In–Te (2.84 Å) and 2.2 Mn–Te (2.71 Å) bonds per nm², for the two new faces together.", "The slab's two sides differ, so its energy and stress are their means, and any pair of numbers is in the order of the terminations.", "The slab is bare and stoichiometric. A learned potential (PET-OMat) chose its cut.", "The values leave out spin–orbit coupling.", "The remaining notes are on the crystal's structure and ground state.", "Without a U, the gap in r²SCAN+rVV10 of a compound with moments on an open d shell can be several times too narrow.", "r²SCAN+rVV10 can choose the wrong magnetic order, or give one to a crystal that really has none."], "caution": "Some of these results are doubtful; see the notes after them.", "values": {"mean_surface_energy_J_per_m2": null, "ionisation_energy_eV": null, "electron_affinity_eV": null}, "structure": {"cell": {"a": 14.939, "b": 4.511, "c": 6.404, "beta": 115.21}, "sites": [["Ag", "2a", 0, 0, 0], ["Mn", "2a", 0.3362, 0, 0.3369], ["In", "2a", 0.6657, 0, 0.6827], ["Te", "2a", 0.17, 0, 0.4168], ["Te", "2a", 0.4946, 0, 0.7472], ["Te", "2a", 0.8357, 0, 0.1008]], "relaxed_in": "r²SCAN+rVV10", "starting_structure": "a calculated one, made by putting other elements into a structure from the Materials Project or the Crystallography Open Database and relaxing it with the learned potential PET-OMat", "slab": {"atoms": 36, "thickness_A": 25.7, "surface_cell": {"a": 6.4, "b": 7.8, "gamma": 114.1}}}, "ground_state": {"method": "r²SCAN+rVV10", "program": "dft", "energy_above_hull_meV_per_atom": 21, "magnetic_order": "antiferromagnetic"}, "notes_on_the_results": {"notes": ["As cut, the slab has an electric field inside, from a polar cut or from charge that passes between its sides, and it wasn't relaxed. Another termination of this face needn't have one. Such a field tilts a slab's levels, and makes its energy depend on its thickness. So its figures are unreliable, and none is given as a value."], "on_the_method": {"known_error": "None applies, since it gives no value."}}, "run_times": {"this_property": ["The learned potential PET-OMat, first guess at the structure, which DFT may not use (12 atoms): 10 s on 4 vCPUs (AMD EPYC).", "The learned potential PET-OMat, screening and relaxations of candidate slabs, 5 runs (at most 96 atoms): from 45 s (1 face) to 6.8 min (15 faces) on 16 vCPUs, summing to 12 min.", "r²SCAN+rVV10 relaxation in a fixed cell, 2 runs (4 k-points, spin-polarised, cell with vacuum): 2.3 min (60 atoms, 6 steps) and 8.9 min (96 atoms, 7 steps) on 16 vCPUs (AMD EPYC).", "r²SCAN+rVV10 single point, 30 runs (spin-polarised): from 15 s (12 atoms, 80 k-points) to 13 min (72 atoms, 36 k-points, cell with vacuum) on 16 vCPUs, summing to 87 min.", "r²SCAN+rVV10 single point with band energies, 3 runs (spin-polarised): from 10 s (12 atoms, 24 k-points, bands at 1 k-point) to 12 min (96 atoms, 10 k-points, bands at 11 k-points, cell with vacuum) on 16 vCPUs (AMD EPYC), summing to 13 min.", "HSE06 single point with band energies (12 atoms, 24 k-points, bands at 3 k-points, spin-polarised): 64 s on 16 vCPUs (AMD EPYC).", "PBEsol+U single point (12 atoms, 8 k-points, spin-polarised): 11 s on 4 vCPUs (AMD EPYC).", "HSE06 single point (12 atoms, 24 k-points, spin-polarised): 8.5 min on 16 vCPUs (AMD EPYC).", "HSE06 single point (60 atoms, 3 k-points, spin-polarised, cell with vacuum): 8.8 min on 16 vCPUs (AMD EPYC).", "Together these used 37 vCPU-hours.", "These runs were for 9 cuts of its faces together."]}}